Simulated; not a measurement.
{"formula": "Sr2Ir4GaGe3", "space_group": "P-4m2", "property": "orbital make-up of the electronic states", "method": {"name": "r²SCAN, with Löwdin's projections of the states", "program": "our DFT code", "known_error": "In our tests on 61 crystals, our DFT code and VASP agreed within 0.05 eV on a centre and 1 point on a share nine times in ten, but another choice of orbitals often changes a share by 10 to 60% of itself, and typically moves a centre by 0.1 eV, or by 0.3 for an early metal's d and 0.7 for a metal's p."}, "notes": ["Our DFT code projects the states on free atoms' orbitals, made orthogonal by Löwdin's method, and our own script averages over energy, so counts and shares are approximate.", "A shell's centre is the mean energy of the middle 80% of its filled states, over all its element's atoms, and its marks are the means around their 10% and 90% points. Its count includes its share of the bonds, so a formally empty shell has one too.", "Energies are from the Fermi level, and states are counted down to −12 eV, or −17 for Ga 4s, Ga 4p, Ge 4s and Ge 4p. A shell may have gaps between its marks, so its centre is a mean and needn't be a level. Weight in a distant band can pull a mark far out, and the centre too.", "Densities of states are of both spins, and are converged to about 5%, except beside narrow peaks and in dips. Those at the Fermi level are averaged over about 0.1 eV, so beside a steep edge they take in its tail.", "The rest of the states lies in shells that aren't named, such as most elements' outer s, or in no orbital, as between the atoms. Most metals' empty p shells aren't projected on, so their neighbours' counts and shares take in part of that weight.", "The empty d shell of Sr is projected on for the shares, and not for the counts.", "The d shell of Sr is wide enough to take in part of the neighbours' states, so its weight at the Fermi level can be too high.", "These states are calculated without spin–orbit coupling, which would split Ir 5d."], "structure": {"cell": {"a": 4.258, "c": 10.348}, "sites": [["Sr", "2g", 0, 0.5, 0.25], ["Ir", "1a", 0, 0, 0], ["Ir", "1b", 0.5, 0.5, 0], ["Ir", "2g", 0, 0.5, 0.6296], ["Ga", "1c", 0.5, 0.5, 0.5], ["Ge", "1d", 0, 0, 0.5], ["Ge", "2g", 0, 0.5, 0.8744]], "relaxed_in": "r²SCAN", "starting_structure": "a calculated one from the Alexandria database"}, "values": {"filled_shells": {"Ir 5d": {"electrons_per_atom": 8.2, "centre_eV": -2.88, "lower_mark_eV": -5.1, "upper_mark_eV": -1.3}, "Ga 4s": {"electrons_per_atom": 1.3, "centre_eV": -6.86, "lower_mark_eV": -9.4, "upper_mark_eV": -2.2}, "Ga 4p": {"electrons_per_atom": 2.1, "centre_eV": -3.79, "lower_mark_eV": -8.5, "upper_mark_eV": -0.7}, "Ge 4s": {"electrons_per_atom": 1.5, "centre_eV": -9.46, "lower_mark_eV": -10.7, "upper_mark_eV": -3.9}, "Ge 4p": {"electrons_per_atom": 2.9, "centre_eV": -4.01, "lower_mark_eV": -6.2, "upper_mark_eV": -1.1}}, "states_at_the_fermi_level_per_eV_per_atom": 0.39, "mean_states_per_eV_per_atom_in_ranges_from_the_fermi_level": {"−1.5 to 0 eV": 0.43, "−0.3 to 0 eV": 0.38, "0 to 0.3 eV": 0.4, "0 to 1.5 eV": 0.47}, "shares_at_the_fermi_level_percent": {"Ir 5d": 40, "Ge 4p": 21, "Sr 4d": 16, "Ga 4p": 9, "Ge 4s": 5, "Ga 4s": 2, "the rest": 9}, "states_at_the_fermi_level_per_eV_per_atom_of_its_element": {"Sr 4d": 0.3, "Ir 5d": 0.38, "Ga 4s": 0.07, "Ga 4p": 0.34, "Ge 4s": 0.061, "Ge 4p": 0.27}}, "ground_state": {"method": "r²SCAN", "program": "our DFT code", "energy_above_hull_meV_per_atom": 32, "magnetic_order": "none"}, "notes_on_the_results": {"notes": ["Within 1.5 eV of the Fermi level the density of states, per eV and atom and averaged over about 0.1 eV, is highest (0.74) at the lower end of that range. Within 1.5 eV of the Fermi level it is lowest (0.36) at −0.35 eV."]}, "run_times": {"this_property": ["Our DFT code, r²SCAN single point with density of states, 2 runs (10 atoms, 256 k-points, 1,792-point k-mesh for the density of states): 33 to 37 s each on 16 vCPUs (AMD EPYC).", "Of these, the runs added for the analysis of the shells (methods run: r²SCAN) used 9.9 vCPU-minutes.", "Of these, the runs added for the analysis of the Fermi level (methods run: r²SCAN) used 8.8 vCPU-minutes.", "A calculation may also rest on runs that weren't added for it."]}}